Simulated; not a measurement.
{"title": "Dissociative adsorption, on bare Rh(111): WF₆ dissociates at its bond to F", "sort": "dissociative adsorption", "process": "Steps of this sort occur in chemical vapour and atomic layer deposition. These molecules and this surface are one of many combinations that were calculated for comparison, and need not be a working process.", "equation": "WF₆ → WF₅* + F*", "notation": "A star marks what is bound to the surface.", "surface": "bare Rh(111)", "molecules": ["WF₆, tungsten hexafluoride"], "series": [{"series": "on several surfaces: WF₆ dissociates at its bond to F", "what_changes": "the surface", "here": "bare Rh(111)"}, {"series": "on bare Rh(111): MF₆ dissociates at its bond to F", "what_changes": "the central atom M", "here": "W"}, {"series": "on bare Rh(111): WL₆ dissociates at its bond to L", "what_changes": "the ligand L", "here": "F"}, {"series": "on bare Rh(111): WF₆ loses one F after another, the first as it arrives from the gas", "what_changes": "the number of ligands already lost", "here": 0}], "method": {"slab": "The slab was cut from the bulk crystal, with 4 atomic layers. The lowest 2 are held at the bulk's places. The cell has r²SCAN+rVV10's own lattice constants. For this record DFT relaxed all but the 32 held atoms of the slab's 64 (Rh₆₄), in a periodic cell of 10.71 by 10.71 Å at 120° (0.99 nm²) that is 25 Å high.", "dft": "Plane-wave PAW DFT in our DFT code, with a cutoff of 570 eV (around which the plane waves fade out), a 3×3 mesh of k-points centred on Γ, Gaussian smearing of 0.2 eV and a dipole correction. Each gas is one molecule in a box, at the same cutoff. Structures were converged on r²SCAN+rVV10's own forces, to 0.03 eV/Å unless a doubt says otherwise, by our optimiser, in which a learned potential only chooses the next point. Each energy is then a single point with a search for lower electronic states, magnetic ones included. That search keeps the metal's magnetic order. The values in rev-vdW-DF2 and RPBE are such single points on r²SCAN+rVV10's structures, and not those methods' own minima or saddles. RPBE has no dispersion term, so can put a state that dispersion binds, as it does a large adsorbed molecule, far too high.", "search": "Paths were searched with the potential PET-MAD (PET-MAD-S 1.6, learned from r²SCAN without spin), with D3(BJ) added. From 6 choices of reacting atoms it relaxed 213 poses with the bonds half made, tried to climb from 32 of them to saddles, and drove the bonds from 20 other starts, and found 41 paths, repeats included. The choices were of these sorts: over one Rh atom; with the molecule's W brought to a Rh atom bonded to nine Rh, and its F to a Rh atom bonded to nine Rh; with only the ligand brought to a Rh atom bonded to nine Rh. A second learned potential made 162 further searches for saddles and relaxed 200 poses of the adsorbed gas. 10 of the lowest paths were then tried in DFT. The record gives one that runs downhill from the gas if there is one, and otherwise the lowest, preferring those without side reactions. Each saddle has a negative curvature in DFT, and was followed down on both sides. A lower path, or another reaction altogether, may exist. Any barrier between the gas and the path's start wasn't searched for in DFT.", "zero_point_terms": "They are harmonic, from the vibrations of 9 atoms at and around the reacting bonds, with all the others held. Each is for r²SCAN+rVV10's own states, and needn't suit a method whose value is between others.", "warnings": "The optimiser's points go through the program's interface for dynamics, which can warn of a trajectory's energy whenever the search jumps to an unrelated structure. A real change of electronic state at a given structure shows against its single point, and is then listed as a doubt."}, "known_errors": ["This sort of step missed our check against measurements. Against 10 barriers from the gas to the dissociation of H₂, CH₄ and NH₃ on elemental metals, derived from experiments, r²SCAN+rVV10 was off by 0.34 eV on average (55% of their mean size), and too low in 9. Of 24 differences over 0.3 eV between those cases, r²SCAN+rVV10 had the right sign in 24, and was off by 0.26 eV (35%) on average. Most of the references are for a rigid face, where ours relaxes. That of H₂ on Ru is on the way in from the gas, where ours is a later saddle. No precursor was checked.", "In 97 random steps of this kind, searched with one potential, a second search with twice the tries found a path more than 0.1 eV lower, or one with no barrier, in 16, where barriers averaged 0.9 eV. Three slower ones hadn't ended, and neither search can find a mechanism that wasn't among its routes.", "On our structures, mostly of non-metals, VASP's single points repeated 133 of r²SCAN+rVV10's barriers to 0.008 eV on average (1% of their mean size), and 159 reaction energies to 0.012 eV (1%). A finer k-mesh moved such values by under 0.01 eV on average (under 1%), and by 0.17 eV at most.", "Energies are electronic ones, extrapolated to no smearing, with no zero-point, thermal or entropy terms and no spin–orbit coupling. They hold for this slab and coverage, and the slab's size wasn't varied for this case."], "doubts": ["Some of these results are doubtful; see the notes after them."], "reacting_bonds": {"site_and_mechanism": "with the molecule's W brought to a Rh atom bonded to nine Rh, and its F to a Rh atom bonded to nine Rh (as the search began, since a pair that it drew together doesn't meet on the path)", "bonds_to_break": ["W65–F66"], "pairs_that_the_search_drew_together": ["W65–Rh55", "F66–Rh56"]}, "outcome": "One saddle was found on the path.", "values": [{"quantity": "barrier, for a part of the step", "definition": "The energy of the saddle less that of the path's start.", "eV": {"r²SCAN+rVV10": 0.31, "rev-vdW-DF2": 0.28, "RPBE": 0.26}, "agreement": "The slab's 2 methods with dispersion span 0.03 eV, or 10% of r²SCAN+rVV10's value.", "zero_point_term_to_add_eV": {"r²SCAN+rVV10": -0.02}}, {"quantity": "saddle's energy from the gas, for a part of the step", "definition": "The energy of the saddle less that of the reactants apart. It's negative where the saddle lies below the gas's level.", "eV": {"r²SCAN+rVV10": -0.39, "rev-vdW-DF2": 0.24, "RPBE": 1.7}, "agreement": "The slab's 2 methods with dispersion disagree on the sign, and span 0.63 eV, or 162% of r²SCAN+rVV10's value. RPBE, without dispersion, has the opposite sign to r²SCAN+rVV10.", "zero_point_term_to_add_eV": {"r²SCAN+rVV10": -0.03}}, {"quantity": "reverse barrier, for a part of the step", "definition": "The energy of the saddle less that of the path's end.", "eV": {"r²SCAN+rVV10": 0.02, "rev-vdW-DF2": 0.04, "RPBE": 0.06}, "agreement": "The slab's 2 methods with dispersion span 0.02 eV.", "zero_point_term_to_add_eV": {"r²SCAN+rVV10": 0.0}}, {"quantity": "largest rise", "definition": "Each method's own largest rise from one state to a later one, between the reactants and the products, among the states that it calculated. In r²SCAN+rVV10 it's from the path's start to the saddle.", "eV": {"r²SCAN+rVV10": 0.31, "rev-vdW-DF2": 0.28, "RPBE": 1.7}, "agreement": "The slab's 2 methods with dispersion span 0.03 eV, or 10% of r²SCAN+rVV10's value.", "zero_point_term_to_add_eV": {"r²SCAN+rVV10": -0.02}}, {"quantity": "adsorption energy", "definition": "The energy of the path's start less that of the reactants apart. It's negative where the gas binds, before it reacts. Only places near the reacting sites were searched.", "eV": {"r²SCAN+rVV10": -0.7, "rev-vdW-DF2": -0.04, "RPBE": 1.44}, "agreement": "The slab's 2 methods with dispersion agree on the sign, and span 0.66 eV, or 94% of r²SCAN+rVV10's value. RPBE, without dispersion, has the opposite sign to r²SCAN+rVV10.", "zero_point_term_to_add_eV": {"r²SCAN+rVV10": -0.01}}, {"quantity": "reaction energy", "definition": "The energy of the path's end less that of the reactants apart. It's negative where the step releases energy. The product is the minimum in which this path ends, and may not be the lowest.", "eV": {"r²SCAN+rVV10": -0.41, "rev-vdW-DF2": 0.2, "RPBE": 1.64}, "agreement": "The slab's 2 methods with dispersion disagree on the sign, and span 0.61 eV, or 149% of r²SCAN+rVV10's value. RPBE, without dispersion, has the opposite sign to r²SCAN+rVV10.", "zero_point_term_to_add_eV": {"r²SCAN+rVV10": -0.04}}, {"quantity": "reaction energy to the lowest product found", "definition": "The same equation's energy, to the lowest product of a separate search over sites and conformers, which a learned potential proposed and DFT relaxed. No path to that product was calculated. This case's series take this value. Its route or site, before it relaxed: over one Rh atom. In it W65 is bonded to F70, F71, F66, F68, F69 and Rh56; F67 is bonded to Rh54, Rh59 and Rh55.", "eV": {"r²SCAN+rVV10": -0.65, "rev-vdW-DF2": -0.06, "RPBE": 1.22}, "agreement": "The slab's 2 methods with dispersion agree on the sign, and span 0.59 eV, or 91% of r²SCAN+rVV10's value. RPBE, without dispersion, has the opposite sign to r²SCAN+rVV10."}], "notes": ["Where two minima follow each other on the path, the saddle between them wasn't located. They can differ in conformation or in bonding.", "No rate is given, since the barrier or the vibrations that were calculated don't support one.", "In rev-vdW-DF2 the atoms' moments differ much from r²SCAN+rVV10's in the surface before the step, the path's start, the saddle and the path's end.", "In RPBE the atoms' moments differ much from r²SCAN+rVV10's in the surface before the step, the path's start, the saddle and the path's end."], "states": {"about": "All of these are r²SCAN+rVV10's, unless a key names another method. An atom's number is its place in the cell, and a bonded neighbour is any atom within about 1.3 times the sum of the covalent radii, which at a saddle can be a mere contact. Energies count from the surface before the step, with any arriving gas far away. An imaginary wavenumber is from DFT's curvature along a direction that the optimiser's model gave, so its size is a lower limit. Atoms' moments are Hirshfeld's. Where a molecule has no bound empty level, its LUMO is a state of its box. A d band's centre is taken from 10 eV below the Fermi level to 5 eV above. The dipole is the whole cell's, and is positive where its positive end is on top.", "in_order": [{"state": "the surface before the step", "is": "a minimum", "bonded_neighbours_Å": {"Rh55": "9 Rh at 2.66 to 2.68", "Rh56": "9 Rh at 2.66 to 2.68"}, "bader_charges_e": {"Rh55": -0.05, "Rh56": -0.05}, "moments_muB": {"cell": 0.5, "Rh55": -0.46, "Rh56": -0.46}, "work_function_eV": 5.22, "d_band_centres_from_the_fermi_level_eV": {"Rh55": -1.95, "Rh56": -1.95}, "cell's_moment_by_method_muB": {"r²SCAN+rVV10": 0.5, "rev-vdW-DF2": 0.0, "RPBE": 0.0}, "dipole_e_Å": 0.01}, {"state": "the arriving gas", "is": "a molecule of WF₆", "lengths_Å": {"W65–F66": 1.84}, "bonded_neighbours_Å": {"W65": "F71 1.84, F70 1.84, F69 1.84, F66 1.84, F67 1.84, F68 1.84", "F66": "W65 1.84"}, "bader_charges_e": {"W65": 3.51, "F66": -0.58}, "homo_lumo_gap_eV": {"r²SCAN+rVV10": 5.94}}, {"state": "the path's start", "is": "a minimum", "energy_eV": -0.7, "lengths_Å": {"W65–F66": 1.86, "W65–Rh55": 3.41, "F66–Rh56": 3.33}, "bonded_neighbours_Å": {"Rh55": "F70 2.12, 9 Rh at 2.63 to 2.72", "Rh56": "W65 2.35, 9 Rh at 2.68 to 2.73", "W65": "F66 1.86, F67 1.87, F71 1.95, F69 1.96, F70 2.05, F68 2.05, Rh56 2.35", "F66": "W65 1.86"}, "bader_charges_e": {"Rh55": 0.18, "Rh56": -0.28, "W65": 2.99, "F66": -0.6, "sum over the atoms from the gas": -0.8}, "moments_muB": {"cell": 1.32, "Rh55": -0.2, "Rh56": -0.06, "W65": 0.01, "F66": 0.0}, "work_function_eV": 6.29, "dipole_e_Å": -0.59, "other_bonds_since_the_reactants": "Rh51–F68, Rh55–F70 and Rh56–W65 formed"}, {"state": "intermediate 1", "is": "a minimum", "energy_eV": -0.41, "lengths_Å": {"W65–F66": 3.06, "W65–Rh55": 3.28, "F66–Rh56": 2.91}, "other_bonds_since_the_reactants": "Rh51–W65, Rh52–F69, Rh53–F66, Rh55–F70, Rh56–W65 and Rh57–F66 formed"}, {"state": "the saddle", "is": "a saddle", "energy_eV": -0.39, "lengths_Å": {"W65–F66": 3.39, "W65–Rh55": 3.13, "F66–Rh56": 2.97}, "imaginary_wavenumber_per_cm": 28, "bonded_neighbours_Å": {"Rh55": "F70 2.39, 9 Rh at 2.63 to 2.72, W65 3.13", "Rh56": "W65 2.41, 9 Rh at 2.69 to 2.72", "W65": "F67 1.86, F71 1.87, F70 1.90, F68 1.93, F69 1.98, Rh56 2.41, Rh51 2.88, Rh55 3.13", "F66": "Rh53 2.12, Rh57 2.16"}, "bader_charges_e": {"Rh55": 0.06, "Rh56": -0.18, "W65": 2.79, "F66": -0.63, "sum over the atoms from the gas": -0.98}, "moments_muB": {"cell": 1.43, "Rh55": -0.37, "Rh56": -0.09, "W65": 0.03, "F66": -0.01}, "work_function_eV": 6.08, "dipole_e_Å": -0.47, "other_bonds_since_the_reactants": "Rh51–W65, Rh51–F68, Rh52–F69, Rh53–F66, Rh55–F70, Rh56–W65 and Rh57–F66 formed"}, {"state": "the path's end", "is": "a minimum", "energy_eV": -0.41, "lengths_Å": {"W65–F66": 3.65, "W65–Rh55": 2.94, "F66–Rh56": 2.96}, "bonded_neighbours_Å": {"Rh55": "9 Rh at 2.64 to 2.72, W65 2.94", "Rh56": "W65 2.52, 9 Rh at 2.63 to 2.72", "W65": "F71 1.87, F67 1.87, F70 1.90, F69 1.95, F68 1.95, Rh56 2.52, Rh51 2.64, Rh55 2.94", "F66": "Rh53 2.11, Rh57 2.15"}, "bader_charges_e": {"Rh55": 0.02, "Rh56": -0.12, "W65": 2.79, "F66": -0.62, "sum over the atoms from the gas": -0.97}, "moments_muB": {"cell": 1.27, "Rh55": -0.41, "Rh56": -0.16, "W65": 0.04, "F66": -0.01}, "work_function_eV": 6.26, "dipole_e_Å": -0.58, "other_bonds_since_the_reactants": "Rh51–W65, Rh51–F68, Rh52–F69, Rh53–F66, Rh56–W65 and Rh57–F66 formed"}]}, "structures": {"about": "Positions in Å of the reacting groups and the atoms that hold them, with the vacuum along +z. The slab is periodic in its plane, so two bonded atoms may be printed a cell apart. The minima and saddles are r²SCAN+rVV10's.", "the path's start": "Rh51 2.66 1.52 12.52; Rh52 1.33 3.89 12.54; Rh53 2.68 6.20 12.49; Rh55 5.38 1.52 12.52; Rh56 4.02 3.85 12.56; Rh57 5.35 6.20 12.49; W65 4.02 3.55 14.89; F66 4.02 5.28 15.57; F67 4.01 2.82 16.62; F68 2.85 1.89 14.59; F69 2.14 4.09 14.84; F70 5.19 1.89 14.60; F71 5.89 4.10 14.85", "the saddle": "Rh51 2.66 1.51 12.57; Rh52 1.32 3.88 12.53; Rh53 2.69 6.23 12.52; Rh55 5.38 1.51 12.52; Rh56 4.02 3.86 12.54; Rh57 5.34 6.21 12.54; W65 3.79 2.98 14.78; F66 3.97 6.32 14.21; F67 3.40 3.50 16.52; F68 2.62 1.44 14.89; F69 2.02 3.86 14.62; F70 5.04 1.55 14.89; F71 5.34 3.97 15.14", "the path's end": "Rh51 2.67 1.52 12.60; Rh52 1.32 3.89 12.54; Rh53 2.69 6.22 12.52; Rh55 5.38 1.53 12.57; Rh56 4.02 3.86 12.50; Rh57 5.35 6.21 12.53; W65 3.74 2.69 14.72; F66 3.99 6.29 14.18; F67 3.42 2.82 16.56; F68 2.51 1.17 14.80; F69 2.11 3.74 14.72; F70 5.06 1.34 14.95; F71 5.11 3.90 15.10"}, "notes_on_the_results": {"doubts": ["In r²SCAN+rVV10 this slab is slightly lower with weak magnetic moments, which are probably an artefact of the functional.", "W65–F66 parted between the path's start and intermediate 1, where no saddle was located, so the saddles given are those of other parts of the step.", "At the saddle none of the step's own bonds is clearly forming or breaking: each is either well beyond a bond's length or little changed by the unstable mode, in which F67 moves most. So it's either a very loose saddle or that of another motion on the way, such as a group's turning. Values that rest on it are this path's, and a better path may lie lower."]}, "run_times": ["search for the step's paths with the learned potential PET-MAD and D3(BJ) (71 atoms): 2,377 s on 16 vCPUs (AMD EPYC).", "first guesses at the step's saddles with the learned potential PET-MAD and D3(BJ) (71 atoms): 405 s on 16 vCPUs (AMD EPYC).", "searches for saddles and their ends with a learned potential, and not DFT, 3 runs (71 atoms): 12 to 94 s each on one shared H100.", "turning groups about their bonds, with no energies: 2 s on 4 vCPUs (AMD EPYC).", "relaxations with a learned potential, and not DFT, 2 runs (71 atoms): 29 to 58 s each on one shared H100.", "checks of the proposed structures with the learned potential PET-MAD and D3(BJ), 2 runs (71 atoms): 17 to 129 s each on 8 vCPUs (AMD EPYC, Intel Xeon).", "r²SCAN+rVV10 relaxation in our DFT code, with the learned potential PET-MAD choosing the steps, 2 runs (64 atoms): 92 to 502 s each on 16 vCPUs (AMD EPYC).", "r²SCAN+rVV10 single point in our DFT code, with a search for lower electronic states, 2 runs (64 atoms): 889 to 6,456 s each on 16 vCPUs (AMD EPYC, Intel Xeon).", "r²SCAN+rVV10 relaxation of a molecule in our DFT code, with the learned potential PET-MAD choosing the steps (7 atoms): 19 s on 8 vCPUs (AMD EPYC).", "r²SCAN+rVV10 single point of a molecule in our DFT code, with a search for lower electronic states (7 atoms): 31 s on 8 vCPUs (AMD EPYC).", "r²SCAN+rVV10 search for saddles and their ends in our DFT code, with the learned potential PET-MAD choosing the steps (71 atoms): 25,996 s on 32 vCPUs (Intel Xeon).", "r²SCAN+rVV10 single point in our DFT code, with a search for lower electronic states, 12 runs (71 atoms): 274 to 1,131 s each on 32 vCPUs (AMD EPYC, AMD EPYC 9755, Intel Xeon).", "r²SCAN+rVV10 relaxation in our DFT code, with the learned potential PET-MAD choosing the steps, 8 runs (71 atoms): 376 to 1,720 s each on 32 vCPUs (AMD EPYC, AMD EPYC 9755, Intel Xeon).", "search for the lowest product with the learned potential PET-MAD and D3(BJ) (71 atoms): 334 s on 16 vCPUs (Intel Xeon).", "rev-vdW-DF2 single point in our DFT code, with a search for lower electronic states (71 atoms): 163 s on 32 vCPUs (AMD EPYC).", "RPBE single point in our DFT code, with a search for lower electronic states (71 atoms): 145 s on 32 vCPUs (AMD EPYC).", "rev-vdW-DF2 single point of a molecule in our DFT code, with a search for lower electronic states (7 atoms): 14 s on 8 vCPUs (AMD EPYC).", "RPBE single point of a molecule in our DFT code, with a search for lower electronic states (7 atoms): 11 s on 8 vCPUs (AMD EPYC).", "rev-vdW-DF2 single point in our DFT code, with a search for lower electronic states (64 atoms): 515 s on 16 vCPUs (Intel Xeon).", "RPBE single point in our DFT code, with a search for lower electronic states (64 atoms): 409 s on 16 vCPUs (Intel Xeon).", "rev-vdW-DF2 single points on 3 structures in our DFT code, with a search for lower electronic states (71 atoms): 577 s on 32 vCPUs (Intel Xeon).", "RPBE single points on 3 structures in our DFT code, with a search for lower electronic states (71 atoms): 351 s on 32 vCPUs (AMD EPYC).", "r²SCAN+rVV10 force constants by finite differences in our DFT code, 3 runs (71 atoms): 2,637 to 3,038 s each on 32 vCPUs (AMD EPYC).", "r²SCAN+rVV10 force constants by finite differences in our DFT code (7 atoms): 131 s on 8 vCPUs (AMD EPYC).", "r²SCAN+rVV10 force constants by finite differences in our DFT code (64 atoms): 2,220 s on 16 vCPUs (Intel Xeon)."]}